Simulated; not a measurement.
{"formula": "Lu3IrO7", "space_group": "P2_1/m", "property": "surface energy and band edges", "of": {"face": "(1 0 0)", "terminations": ["3 O, with Lu2Ir2 at 0.51 Å beneath it as cut", "2 O, with O at 0.23 Å beneath it as cut"]}, "method": {"name": "r²SCAN on a slab", "program": "dft"}, "notes": ["The cut breaks 10.9 Lu–O (2.19 to 2.47 Å) and 4.4 Ir–O (1.89 Å) bonds per nm², for the two new faces together.", "The slab's two sides differ, so its energy and stress are their means, and any pair of numbers is in the order of the terminations.", "The slab is bare and stoichiometric. A learned potential (PET-OMat) chose its cut.", "The values leave out spin–orbit coupling.", "The remaining notes are on the crystal's structure and ground state.", "The magnetic orders were compared without spin–orbit coupling, which is strong on Ir, and can change which is lowest.", "r²SCAN can choose the wrong magnetic order, or give one to a crystal that really has none."], "caution": "Some of these results are doubtful; see the notes after them.", "values": {"mean_surface_energy_J_per_m2": null, "ionisation_energy_eV": null, "electron_affinity_eV": null}, "structure": {"cell": {"a": 6.183, "b": 7.213, "c": 6.373, "beta": 109.15}, "sites": [["Lu", "2a", 0, 0, 0], ["Lu", "2e", 0.0655, 0.25, 0.5127], ["Lu", "2e", 0.5134, 0.25, 0.0568], ["Ir", "2d", 0.5, 0, 0.5], ["O", "2e", 0.146, 0.25, 0.872], ["O", "2e", 0.4047, 0.25, 0.3895], ["O", "2e", 0.8931, 0.25, 0.16], ["O", "4f", 0.1861, 0.539, 0.4603], ["O", "4f", 0.4164, 0.5346, 0.1698]], "relaxed_in": "r²SCAN", "starting_structure": "a guess, made by putting other elements into another crystal's structure, and relaxing or resizing it with learned potentials", "slab": {"atoms": 88, "thickness_A": 23.4, "surface_cell": {"a": 6.37, "b": 7.21, "gamma": 90.0}}}, "ground_state": {"method": "r²SCAN", "program": "dft", "energy_above_hull_meV_per_atom": 33, "magnetic_order": "antiferromagnetic"}, "notes_on_the_results": {"notes": ["As cut, the slab has an electric field inside, from a polar cut or from charge that passes between its sides, and it wasn't relaxed. Another termination of this face needn't have one. Such a field tilts a slab's levels, and makes its energy depend on its thickness. So its figures are unreliable, and none is given as a value.", "The remaining notes are on the crystal's structure and ground state.", "The crystal's relaxation began in space group Cmcm with 22 atoms in the primitive cell, and didn't keep that symmetry.", "The pattern of the opposed spins is in doubt, since the order that was lowest in rougher runs seems to lack a change of structure by which the ground state gained.", "Against the structure on which the magnetic orders were first compared, the lowest one's relaxation strains the crystal by up to 1.9% and shifts atoms by up to 0.16 Å.", "The ground state's band edges weren't searched for again with spin–orbit coupling, so its gap with that may be too wide.", "Without a U, the gap in r²SCAN of a compound with moments on an open d shell can be several times too narrow.", "By the formula's charges, its Ir has four 5d electrons, and in an octahedron spin–orbit coupling usually leaves such an ion with no moment (J = 0). So the real crystal may well have no moments on Ir, and no order of them. In our tests K₂OsBr₆ and Ba₂YIrO₆ kept their moments even with the coupling, though both are really non-magnetic (Warzanowski et al., doi:10.1103/PhysRevB.108.125120, 2023; and Hammerath et al., arXiv:1707.06027, 2017)."], "on_the_method": {"known_error": "None applies, since it gives no value."}}, "run_times": {"this_property": ["The learned potential PET-OMat, first guess at the structure, which DFT may not use (44 atoms): 7 s on 4 vCPUs (AMD EPYC).", "The learned potential PET-OMat, screening and relaxations of candidate slabs, 6 runs: from 16 s (at most 96 atoms) to 12 min (at most 164 atoms, 5 faces) on 16 vCPUs, summing to 39 min.", "r²SCAN single point, 18 runs (spin-polarised): from 32 s (44 atoms, 60 k-points) to 28 min (132 atoms, 40 k-points, cell with vacuum) on 16 vCPUs (Intel Xeon), summing to 2.5 h.", "r²SCAN single point, 9 runs (spin-polarised, cell with vacuum): from 13 min (88 atoms, 72 k-points) to 48 min (220 atoms, 24 k-points) on 32 vCPUs (Intel Xeon), summing to 3.6 h.", "r²SCAN relaxation in a fixed cell, 6 runs (spin-polarised, cell with vacuum): from 4.4 min (44 atoms, 16 k-points, 9 steps) to 28 min (132 atoms, 6 k-points, 17 steps) on 16 vCPUs (Intel Xeon), summing to 90 min.", "r²SCAN relaxation in a fixed cell, 2 runs (12 k-points, spin-polarised, cell with vacuum): 18 min (132 atoms, 7 steps) and 49 min (220 atoms, 11 steps) on 32 vCPUs (Intel Xeon).", "r²SCAN single point with band energies, 3 runs (spin-polarised): from 16 s (44 atoms, 18 k-points, bands at 1 k-point) to 25 min (132 atoms, 15 k-points, bands at 17 k-points, cell with vacuum) on 16 vCPUs (Intel Xeon), summing to 26 min.", "r²SCAN single point with band energies, 2 runs (spin-polarised, cell with vacuum): 18 min (88 atoms, 72 k-points, bands at 20 k-points) and 85 min (220 atoms, 24 k-points, bands at 14 k-points) on 32 vCPUs (Intel Xeon).", "HSE06 single point with band energies (44 atoms, 18 k-points, bands at 5 k-points, spin-polarised): 3.4 min on 32 vCPUs (Intel Xeon).", "HSE06 single point (44 atoms, 12 k-points, spin-polarised, cell with vacuum): 13 min on 16 vCPUs (Intel Xeon).", "Together these used 291 vCPU-hours.", "These runs were for 6 cuts of its faces together."]}}